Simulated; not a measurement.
{"formula": "Nb2Pd9Ga", "space_group": "P4/mmm", "property": "electric field gradients and quadrupole couplings", "method": {"name": "r²SCAN", "program": "our DFT code", "known_error": "In our tests on 74 crystals, 83 quadrupole couplings of various elements lay typically 10% from the measured ones, and within 25% four times in five, though small ones can be far off."}, "notes": ["The gradients are for atoms at rest. Vzz is the tensor's principal value of largest size. A coupling is the size of eQVzz/h, for the isotope's tabulated quadrupole moment Q (Stone, IAEA, INDC(NDS)-0833, 2021). A site's number counts its element's sites in the structure's order."], "caution": "Some of these results are doubtful; see the notes after them.", "structure": {"cell": {"a": 3.917, "c": 11.805}, "sites": [["Nb", "2g", 0, 0, 0.3275], ["Pd", "1c", 0.5, 0.5, 0], ["Pd", "2e", 0, 0.5, 0.5], ["Pd", "2h", 0.5, 0.5, 0.3346], ["Pd", "4i", 0, 0.5, 0.1679], ["Ga", "1a", 0, 0, 0]], "relaxed_in": "r²SCAN", "starting_structure": "a calculated one from the Alexandria database"}, "values": {"sites": {"Nb": {"Vzz_1e21_V_per_m2": 1.73, "asymmetry": 0.0, "isotope": "93Nb", "quadrupole_coupling_size_MHz": 13.4, "highest_NQR_line_MHz": 2.23}, "Pd1": {"Vzz_1e21_V_per_m2": -7.21, "asymmetry": 0.0, "isotope": "105Pd", "quadrupole_coupling_size_MHz": 115, "highest_NQR_line_MHz": 34.5}, "Pd2": {"Vzz_1e21_V_per_m2": -7.16, "asymmetry": 0.12, "isotope": "105Pd", "quadrupole_coupling_size_MHz": 114, "highest_NQR_line_MHz": 34.2}, "Pd3": {"Vzz_1e21_V_per_m2": -7.47, "asymmetry": 0.0, "isotope": "105Pd", "quadrupole_coupling_size_MHz": 119, "highest_NQR_line_MHz": 35.8}, "Pd4": {"Vzz_1e21_V_per_m2": -8.74, "asymmetry": 0.25, "isotope": "105Pd", "quadrupole_coupling_size_MHz": 139, "highest_NQR_line_MHz": 41.3}, "Ga": {"Vzz_1e21_V_per_m2": 0.33, "asymmetry": 0.0, "Vzz_axis": "along c", "isotope": "69Ga", "quadrupole_coupling_size_MHz": 1.36, "highest_NQR_line_MHz": 0.68}}}, "ground_state": {"method": "r²SCAN", "program": "our DFT code", "energy_above_hull_meV_per_atom": 44, "magnetic_order": "none", "kind_of_order_is_decided_in_this_method": false}, "notes_on_the_results": {"notes": ["At Ga, a coarser mesh of k-points changes the gradient by 11%.", "By Löwdin's projections, Ga's p orbital along the axis of Vzz holds 0.76 electrons, and the two across it 0.71 each on average. These counts move charge from anions to cations, so they compare only between sites with like neighbours, and to about 0.03 electron. In our tests an imbalance of under 0.2 electron followed the gradient poorly.", "The gradient at Pd1, Pd2, Pd3 and Pd4 is what is left of large parts that cancel. In our repeats of gradients over 0.3 × 10²¹ V/m² that passed our other checks, our DFT code's and VASP's sizes differed by over a quarter at 3 of 36 sites of Pd and 12 of 55 of Pt.", "At Nb, Pd1, Pd2, Pd3 and Pd4, a coarser mesh of k-points may change the gradient by up to a quarter, or by 0.04 × 10²¹ V/m² where it is small.", "The remaining notes are on the crystal's structure and ground state.", "The magnetic order is undecided, since the lowest states are too close to rank with confidence."]}, "run_times": {"this_property": ["Our DFT code, r²SCAN single point with electric field gradients (12 atoms, 1,014 k-points): 20 s on 16 vCPUs (Intel Xeon).", "Our DFT code, r²SCAN single point with electric field gradients (12 atoms, 486 k-points): 46 s on 4 vCPUs (Intel Xeon).", "Our DFT code, r²SCAN single point (12 atoms, 486 k-points): 60 s on 4 vCPUs (Intel Xeon).", "Together these used 12 vCPU-minutes."]}}